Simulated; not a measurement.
{"formula": "Ti4AuIn3", "space_group": "P4/mmm", "property": "relaxed structure and formation energy", "method": {"name": "r²SCAN", "program": "our DFT code", "known_error": "On alloys and other crystals with few anions or none in our tests, it missed measured formation enthalpies by 0.05 eV per atom and volumes by 1.5% on average. Its competing phases and elements may have used any of our builds. Put on one zero, their energies agreed within 0.13 meV per atom in nine of ten, but about one magnetic run in fifty ended in another state."}, "notes": ["A learned potential took the relaxation's first steps, and DFT finished it. No distortion of lower symmetry was looked for, except any that an order of spins or orbitals brings, so the crystal may be unstable against one.", "The values with spin–orbit coupling rest on a further run, with no atom moved and the spins started along c. All the others leave it out. In our tests on six compounds, our DFT code and VASP differed by 0.01 eV per atom on average in the coupling's effect on the formation energy.", "The hull is built from a list of measured and predicted phases of these elements, in the same method. Most of those were relaxed by a learned potential and then loosely by DFT, which in a few left the potential's cell as it was.", "In our tests the cohesive energies of 22 transition metals missed by 0.4 eV per atom on average, and a compound carries its elements' errors in proportion.", "The states at the Fermi level are averaged over about 0.1 eV.", "A label such as Ti1 counts that element's sites, in the structure's order.", "The formation energy is relative to ω-Ti (lower in r²SCAN than its usual form), fcc Au and tetragonal In.", "Our list of phases has no other structure of this formula, so none was compared.", "r²SCAN can give a metal moments that are too large, or that the real one lacks, and can choose the wrong order."], "structure": {"cell": {"a": 2.976, "c": 16.736}, "sites": [["Ti", "2g", 0, 0, 0.114], ["Ti", "2g", 0, 0, 0.3725], ["Au", "1c", 0.5, 0.5, 0], ["In", "1d", 0.5, 0.5, 0.5], ["In", "2h", 0.5, 0.5, 0.2443]], "relaxed_in": "r²SCAN", "before_relaxation": {"source": "a calculated one from the Alexandria database", "space_group": "P4/mmm", "cell": {"a": 2.992, "c": 16.655}, "sites": [["Ti", "2g", 0, 0, 0.1145], ["Ti", "2g", 0, 0, 0.3716], ["Au", "1c", 0.5, 0.5, 0], ["In", "1d", 0.5, 0.5, 0.5], ["In", "2h", 0.5, 0.5, 0.243]]}}, "values": {"formation_energy_eV_per_atom": -0.31, "energy_above_hull_meV_per_atom": 21, "cohesive_energy_eV_per_atom": 3.98, "band_gap_eV": 0.0, "states_at_fermi_level_per_eV_per_atom": 0.56, "unenhanced_sommerfeld_coefficient_mJ_per_K2_per_mol_of_atoms": 1.32, "density_g_per_cm3": 8.21, "volume_Å3_per_atom": 18.53, "magnetic_order": "antiferromagnetic", "kind_of_order_is_decided_in_this_method": true, "net_moment_μB_per_formula_unit": 0.0, "formation_energy_with_spin_orbit_eV_per_atom": -0.324, "band_gap_with_spin_orbit_eV": 0.0, "states_at_fermi_level_with_spin_orbit_per_eV_per_atom": 0.57, "dimensions_of_bonding": 3, "is_polar": false, "nearest_neighbours_Å": {"Ti–Au": 2.84, "In–In": 2.98, "Ti–Ti": 2.98}, "neighbours": {"Ti1": "4 Au at 2.84 Å, 4 Ti at 2.98 Å and 4 In at 3.03 Å [cuboctahedron]", "Ti2": "4 Ti at 2.98 Å and 8 In (4 at 3.00 and 4 at 3.01 Å) [cuboctahedron]", "Au": "8 Ti at 2.84 Å and 4 Au at 2.98 Å [cuboctahedron]", "In1": "4 In at 2.98 Å and 8 Ti at 3.00 Å [cuboctahedron]", "In2": "4 In at 2.98 Å and 8 Ti (4 at 3.01 and 4 at 3.03 Å) [cuboctahedron]"}, "lowest_mixture_of_other_formulas": [{"formula": "TiIn", "space_group": "P4/mmm", "share_of_atoms": 0.5, "formation_energy_eV_per_atom": -0.263, "structure_is_from": "the Materials Project"}, {"formula": "Ti2AuIn", "space_group": "I4/mmm", "share_of_atoms": 0.5, "formation_energy_eV_per_atom": -0.399, "structure_is_from": "our own calculations"}], "energy_above_that_mixture_meV_per_atom": 21}, "run_times": {"relaxation_and_ground_state": ["The learned potential PET-MAD, first guess at the structure, which DFT may not use (8 atoms): 12 s on 4 vCPUs (Intel Xeon).", "Our DFT code, r²SCAN single point, 12 runs: from 7 s (8 atoms, 288 k-points, light settings) to 41 s (16 atoms, 144 k-points, spin-polarised, light settings) on 4 vCPUs, summing to 5.6 min.", "Our DFT code, r²SCAN single point, 5 runs (spin-polarised, light settings): from 17 s (16 atoms, 144 k-points) to 36 s (32 atoms, 72 k-points) on 16 vCPUs, summing to 2.1 min.", "Our DFT code, r²SCAN relaxation, 3 runs (8 atoms, spin-polarised): from 17 s (576 k-points, 4 steps) to 26 s (324 k-points, 5 steps) on 16 vCPUs, summing to 65 s.", "Our DFT code, r²SCAN single point with band energies (8 atoms, 576 k-points, bands at 169 k-points, spin-polarised): 29 s on 16 vCPUs (AMD EPYC).", "Our DFT code, r²SCAN single point with density of states (8 atoms, 162 k-points, 1,296-point k-mesh for the density of states, spin-polarised): 15 s on 16 vCPUs (AMD EPYC).", "Our DFT code, r²SCAN+SOC single point with density of states (8 atoms, 162 k-points, 1,296-point k-mesh for the density of states): 35 s on 16 vCPUs (AMD EPYC).", "Together these used 96 vCPU-minutes."]}}